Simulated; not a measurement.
{"formula": "NiCoSe4", "space_group": "P2_1/c", "property": "orbital make-up of the electronic states", "method": {"name": "r²SCAN, with Löwdin's projections of the states", "program": "our DFT code", "known_error": "In our tests on 61 crystals, our DFT code and VASP agreed within 0.05 eV on a centre and 1 point on a share nine times in ten, but another choice of orbitals often changes a share by 10 to 60% of itself, and typically moves a centre by 0.1 eV, or by 0.3 for an early metal's d and 0.7 for a metal's p."}, "notes": ["Our DFT code projects the states on free atoms' orbitals, made orthogonal by Löwdin's method, and our own script averages over energy, so counts and shares are approximate.", "A shell's centre is the mean energy of the middle 80% of its filled states, over all its element's atoms, and its marks are the means around their 10% and 90% points. Its count includes its share of the bonds, so a formally empty shell has one too.", "Energies are from the Fermi level, and states are counted down to −12 eV, or −17 for Se 4p. A shell may have gaps between its marks, so its centre is a mean and needn't be a level. Weight in a distant band can pull a mark far out, and the centre too.", "Densities of states are of both spins, and are converged to about 5%, except beside narrow peaks and in dips. Those at the Fermi level are averaged over about 0.1 eV, so beside a steep edge they take in its tail.", "The rest of the states lies in shells that aren't named, such as most elements' outer s, or in no orbital, as between the atoms. Most metals' empty p shells aren't projected on, so their neighbours' counts and shares take in part of that weight.", "These states are calculated without spin–orbit coupling, which would split Se 4p.", "The remaining notes are on the crystal's structure and ground state.", "Without a U, r²SCAN can turn an insulating sulfide or selenide with moments into a metal, as r²SCAN did GaV₄S₈ in our tests, though most such metals had no gap in HSE06 either.", "r²SCAN can give a metal moments that are too large, or that the real one lacks, and can choose the wrong order."], "values": {"filled_shells": {"Ni 3d": {"electrons_per_atom": 8.6, "centre_eV": -2.87, "lower_mark_eV": -4.7, "upper_mark_eV": -1.7}, "Co 3d": {"electrons_per_atom": 7.8, "centre_eV": -2.0, "lower_mark_eV": -4.2, "upper_mark_eV": -0.9}, "Se 4p": {"electrons_per_atom": 4.3, "centre_eV": -4.44, "lower_mark_eV": -7.3, "upper_mark_eV": -1.7}}, "states_at_the_fermi_level_per_eV_per_atom": 0.23, "mean_states_per_eV_per_atom_in_ranges_from_the_fermi_level": {"−1.5 to 0 eV": 0.57, "−0.3 to 0 eV": 0.16, "0 to 0.3 eV": 0.28, "0 to 1.5 eV": 0.47}, "shares_at_the_fermi_level_percent": {"Se 4p": 50, "Co 3d": 35, "Ni 3d": 9, "the rest": 6}, "states_at_the_fermi_level_per_eV_per_atom_of_its_element": {"Ni 3d": 0.13, "Co 3d": 0.5, "Se 4p": 0.17}}, "structure": {"cell": {"a": 5.92, "b": 5.968, "c": 5.984, "beta": 90.38}, "sites": [["Ni", "2a", 0, 0, 0], ["Co", "2d", 0.5, 0, 0.5], ["Se", "4e", 0.1227, 0.1128, 0.3876], ["Se", "4e", 0.3887, 0.6201, 0.3812]], "relaxed_in": "r²SCAN", "starting_structure": "a calculated one from the Materials Project"}, "ground_state": {"method": "r²SCAN", "program": "our DFT code", "energy_above_hull_meV_per_atom": 12, "magnetic_order": "ferrimagnetic"}, "notes_on_the_results": {"notes": ["Within 1.5 eV of the Fermi level the density of states, per eV and atom and averaged over about 0.1 eV, is highest (1.21) at −1.25 eV. Within 1.5 eV of the Fermi level it is lowest (0.15) at −0.20 eV."]}, "run_times": {"this_property": ["Our DFT code, r²SCAN single point with density of states (12 atoms, 6×6×6 k-mesh, 11×11×11 k-mesh for the density of states, spin-polarised): 4.7 min on 16 vCPUs (Intel Xeon)."]}}